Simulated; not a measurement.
{"formula": "LaAl3Ge3", "space_group": "R-3", "property": "plasma frequency and Fermi velocity", "method": {"name": "r²SCAN", "program": "The DFT code and BoltzTraP2 26.3.1", "known_error": "In our tests on 28 metals, its plasma frequencies missed the measured ones by 13% in the median and were mostly too high, most of all in the magnets Fe and FeSn, at 1.7 and 2.6 times the measured."}, "notes": ["BoltzTraP2 interpolated the bands from 2613 irreducible k-points. The sums over the Fermi surface are at 300 K, without spin–orbit coupling. The plasma frequency is Drude's, unscreened. All electrons are taken to have one mean free path λ, which isn't calculated. Correlations that make electrons heavier are left out."], "caution": "Some of these results are doubtful; see the notes after them.", "values": {"plasma_frequency_eV": 0.49, "rms_fermi_velocity_1e5_m_per_s": 2.36, "resistivity_times_mean_free_path_1e-16_ohm_m2": 545, "lowest_plasma_frequency_eV": 0.36, "highest_plasma_frequency_eV": 0.54, "resistivity_times_mean_free_path_along_best_axis_1e-16_ohm_m2": 455, "resistivity_times_mean_free_path_along_worst_axis_1e-16_ohm_m2": 897}, "structure": {"cell": {"a": 7.246, "c": 21.744}, "sites": [["La", "6c", 0, 0, 0.1661], ["Al", "18f", 0.0015, 0.3347, 0.6245], ["Ge", "18f", -0.0007, 0.6706, 0.5876]], "relaxed_in": "r²SCAN", "starting_structure": "a calculated one from the Alexandria database"}, "ground_state": {"method": "r²SCAN", "program": "dft", "energy_above_hull_meV_per_atom": 9, "magnetic_order": "none"}, "notes_on_the_results": {"notes": ["The plasma frequency is 0.54 eV in the ab plane and 0.36 along c, with a root mean square of 0.49. On their own k-mesh, these sums have 0.038 states per eV and atom at the Fermi level.", "The resistivity times λ is 455 × 10⁻¹⁶ Ω m² in the ab plane and 897 along c, with a harmonic mean of 545.", "In this method it has few carriers, whose number rests on a slight overlap of the bands, so these figures are only rough.", "The remaining notes are on the crystal's structure and ground state.", "The ground state's bands, in r²SCAN, touch or overlap only slightly, and that functional can close a real gap."]}, "run_times": {"this_property": ["r²SCAN single point with band energies, 10 runs (14 atoms, 196 k-points): from 10 s (bands at 43 k-points) to 64 s (bands at 904 k-points) on 16 vCPUs (AMD EPYC), summing to 6.1 min.", "BoltzTraP2, band interpolation and Boltzmann transport, 5 runs (14 atoms): from 3 s (5 bands, 332 irreducible k-points) to 36 s (6 bands, 2,613 irreducible k-points) on 4 vCPUs, summing to 54 s.", "Together these used 1.7 vCPU-hours."]}}